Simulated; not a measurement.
{"series": "Capture at the levels of Sc_Hf–Y_Hf in Hf₀.₅Zr₀.₅O₂ in hafnia's polar orthorhombic form, with Hf and Zr in alternate (001) planes", "what_changes": "the charge", "about": "These values are gathered from the members' own records, and the series may have further members that aren't given here. A pair of members is compared in the methods that have both. The methods disagree on it if two put it in opposite orders, each by more than any stated margin, and it's otherwise too close to tell if one is within that margin. Signs are counted likewise. A percentage is null where the mean size is within the margin. Agreement between methods doesn't show that they're right.", "quantities": [{"quantity": "the level above the valence band, in eV", "methods_and_checks": ["DFT, in supercells of 120 to 224 sites, with the screened hybrid HSE06, r²SCAN with 1/ε∞ of exact exchange (DD-r²SCAN), the middle-range hybrid HISS and plain r²SCAN. Each has its own band edges and its own curves, along the line between the two charges' minima. A small v is a vacancy. HSE06's levels passed their lab check, missing 55 measured ones, mostly in Si, Ge and GaN, by 0.13 eV on average (10% of the gap), while HISS's and r²SCAN's failed it. HSE06's differences within a host missed by 0.14 eV, nearly their own mean size, its only three in oxides were about 0.4 eV too shallow, and no gate oxide or silicon nitride was checked."], "members": [{"member": "(+2/+1)", "note": "+1 is never the stable charge. Its own record has further notes. It's outside the gap in r²SCAN. The search for starts, in HSE06 or r²SCAN, met a state well under its own lowest Sc_Hf–Y_Hf(+2), at this charge or another, in which the host had rearranged further or another defect had formed. That state wasn't taken as a start. The search for starts, in HSE06 or r²SCAN, met a state well under its own lowest Sc_Hf–Y_Hf(+1), at this charge or another, in which the host had rearranged further or another defect had formed. That state wasn't taken as a start.", "HSE06": 0.44, "DD-r²SCAN": 0.87, "HISS": 1.01, "r²SCAN": -0.2}, {"member": "(0/-1)", "note": "-1 is never the stable charge. Its own record has further notes. Its 0 is a form that was reached from a neighbouring charge, 0.48 eV (9% of the gap) under the search's, and other members may have such a form uncounted.", "HSE06": 1.56, "DD-r²SCAN": 1.65, "HISS": 2.01}, {"member": "(-1/-2)", "note": "-1 is never the stable charge. Its own record has further notes.", "HSE06": 0.98, "DD-r²SCAN": 1.4, "HISS": 1.55, "r²SCAN": 0.36}]}, {"quantity": "the mean of the two charges' relaxation energies, in eV", "methods_and_checks": ["DFT, in supercells of 120 to 224 sites, with the screened hybrid HSE06, r²SCAN with 1/ε∞ of exact exchange (DD-r²SCAN), the middle-range hybrid HISS and plain r²SCAN. Each has its own band edges and its own curves, along the line between the two charges' minima. A small v is a vacancy. These missed their lab check: 20 in HSE06, mostly in GaN, were too large by 0.17 eV on average (53% of their mean), as an offset and not a factor, though changes within a host were good to 28%."], "members": [{"member": "(+2/+1)", "note": "+1 is never the stable charge. Its own record has further notes. HSE06's, DD-r²SCAN's and r²SCAN's rest on an extended curve.", "HSE06": 1.18, "DD-r²SCAN": 1.3, "HISS": 1.43, "r²SCAN": 0.68}, {"member": "(0/-1)", "note": "-1 is never the stable charge. Its own record has further notes. Its 0 is a form that was reached from a neighbouring charge, 0.48 eV (9% of the gap) under the search's, and other members may have such a form uncounted. HSE06's, DD-r²SCAN's and r²SCAN's rest on an extended curve.", "HSE06": 3.38, "DD-r²SCAN": 3.54, "HISS": 4.06}, {"member": "(-1/-2)", "note": "-1 is never the stable charge. Its own record has further notes. HSE06's and r²SCAN's rest on an extended curve.", "HSE06": 1.19, "DD-r²SCAN": 1.25, "HISS": 1.41, "r²SCAN": 0.94}]}, {"quantity": "the classical barrier to capturing an electron, in eV, where the level is in the gap and the curves give one under 2.5", "methods_and_checks": ["DFT, in supercells of 120 to 224 sites, with the screened hybrid HSE06, r²SCAN with 1/ε∞ of exact exchange (DD-r²SCAN), the middle-range hybrid HISS and plain r²SCAN. Each has its own band edges and its own curves, along the line between the two charges' minima. A small v is a vacancy. These missed their lab check: half of 16 in HSE06 were 0.12 to 2.3 eV where the measured activation energy is under 0.09, so a high one doesn't show that the real capture is slow."], "members": [{"member": "(+2/+1)", "note": "+1 is never the stable charge. Its own record has further notes. HSE06's is over 2.5."}, {"member": "(0/-1)", "note": "-1 is never the stable charge. Its own record has further notes. Its 0 is a form that was reached from a neighbouring charge, 0.48 eV (9% of the gap) under the search's, and other members may have such a form uncounted. HSE06's and HISS's rest on an extended curve.", "HSE06": 0.0, "HISS": 0.01, "r²SCAN": 0.0}, {"member": "(-1/-2)", "note": "-1 is never the stable charge. Its own record has further notes."}]}, {"quantity": "the classical barrier to capturing a hole, in eV, where the level is in the gap and the curves give one under 2.5", "methods_and_checks": ["DFT, in supercells of 120 to 224 sites, with the screened hybrid HSE06, r²SCAN with 1/ε∞ of exact exchange (DD-r²SCAN), the middle-range hybrid HISS and plain r²SCAN. Each has its own band edges and its own curves, along the line between the two charges' minima. A small v is a vacancy. These missed their lab check: half of 16 in HSE06 were 0.12 to 2.3 eV where the measured activation energy is under 0.09, so a high one doesn't show that the real capture is slow."], "members": [{"member": "(+2/+1)", "note": "+1 is never the stable charge. Its own record has further notes. DD-r²SCAN's rests on an extended curve.", "DD-r²SCAN": 0.03, "HISS": 0.03}, {"member": "(0/-1)", "note": "-1 is never the stable charge. Its own record has further notes. Its 0 is a form that was reached from a neighbouring charge, 0.48 eV (9% of the gap) under the search's, and other members may have such a form uncounted."}, {"member": "(-1/-2)", "note": "-1 is never the stable charge. Its own record has further notes. HSE06's, DD-r²SCAN's, HISS's and r²SCAN's rest on an extended curve.", "HSE06": 0.0, "DD-r²SCAN": 0.01, "HISS": 0.01, "r²SCAN": 0.06}]}]}